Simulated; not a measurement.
{"material": "amorphous Ge₂₇Se₂₆Te₂₆S₂₁", "family": "selector and phase-change alloys", "design": {"base": "Se", "second": "Ge", "second_percent": 27, "third": "Te", "third_percent": 26, "fourth": "S", "fourth_percent": 21}, "nominal_atomic_percent": {"Ge": 27.0, "S": 21.0, "Se": 26.0, "Te": 26.0}, "method": "One cell of this glass, which learned potentials quenched from the melt and DFT then relaxed. One cell's values scatter about the glass's. The melts were cooled under a load, which was chosen to bring six trial glasses near their measured densities. So fast a quench leaves more disorder than a real glass has, and the composition may really crystallise or unmix. VASP then calculated the cells in r²SCAN+rVV10 at one k-point, without spin. A cell counts as relaxed if no force is over 0.15 eV/Å. A learned potential proposes how the ions follow a strain or a field, and directions in which it slides are pinned. That can leave one cell's modulus a fifth too high. The moduli are Voigt's averages, an upper bound. Neighbours are counted within 0.4 Å of the sum of their covalent radii but not across four-membered rings, and their means are over the atoms. The mean bond length averages each kind of bond's median. The formation energy is from the elements' crystals and molecules, whose runs had their own cutoff and k-meshes, with no correction. The electrons' responses are plain r²SCAN's. The spectrum is of independent electrons on a finer mesh, with the empty bands raised by HSE06's shift. Tauc's line is fitted where α is 100,000 to 400,000 per cm. The index is at 1550 nm, from that spectrum alone. The index leaves out the defects' absorption, below the Tauc gap or under 0.25 eV in r²SCAN. A nearly gapless cell's index can be a fifth from the others'.", "check_against_measurements": {"summary": "Against measurements on chalcogenide films and glasses, this method's mean error, and its root-mean-square error in a change, were: density 3% low and 4% (32 cases, and 1 with no value); Young's modulus 14% low and 20% (32 cases); index 7% high and 11% (18 cases); dielectric constant κ 4% high and 24% (8 cases, and 2 with no value); Tauc gap 22% low and 29% (27 cases). Over amorphous materials of all sorts, they were 1% high and 2% for 50 bond lengths, and 1% high and 13% for 53 coordination numbers. Between like materials the Tauc gap did no better than predicting no change. There were too few cases to judge dielectric constant κ. No formation energy or thermal conductivity was compared.", "properties": {"density": {"bar": "met", "least_change_taken_as_resolved": "10%"}, "Young's modulus": {"bar": "missed, with an error in a change of 20%, against a bar of 13% and 44% for predicting no change", "least_change_taken_as_resolved": "22%"}, "refractive index": {"bar": "missed, with an error in a change of 11%, against a bar of 3.5% and 22% for predicting no change", "least_change_taken_as_resolved": "13%"}, "mean bond length": {"bar": "missed, with an error in a change of 2.7% among films, against a bar of 2% and 22% for predicting no change", "least_change_taken_as_resolved": "4%"}, "mean coordination number": {"bar": "missed, with an error in a change of 13% (15% among films), against a bar of 10% and 69% for predicting no change", "least_change_taken_as_resolved": "17%"}}, "failed": {"Tauc gap, between like materials": "an error in a change of 29%, against a bar of 9% and 24% for predicting no change"}}, "atoms_in_the_cell": {"Ge": 27, "S": 21, "Se": 26, "Te": 26}, "density_g_per_cm3": 4.244, "youngs_modulus_gpa": 17.88, "mean_coordination": 2.54, "mean_bond_length_angstrom": 2.417, "formation_energy_ev_per_atom": -0.147, "static_dielectric_constant": 9.089, "refractive_index": 2.65, "tauc_gap_ev": 1.302, "bulk_modulus_gpa": 12.978, "shear_modulus_gpa": 7.037, "electronic_dielectric_constant": 6.77, "hse06_gap_between_levels_at_gamma_ev": 1.404, "failures": [], "structure_from_the_learned_potential": {"cubic_cell_side_angstrom": 14.589, "positions_angstrom": {"Ge": [[13.917, 1.235, 2.737], [6.558, 12.014, 10.897], [1.285, 9.47, 9.706], [0.49, 4.016, 12.961], [10.556, 7.401, 13.085], [6.603, 3.002, 10.052], [2.699, 0.77, 7.816], [3.989, 4.152, 7.77], [13.061, 11.805, 9.944], [14.254, 12.581, 1.453], [9.185, 11.106, 9.12], [13.823, 7.928, 7.183], [10.368, 6.754, 5.506], [11.003, 13.831, 2.073], [0.285, 11.2, 12.686], [8.366, 7.199, 1.165], [9.772, 3.013, 5.643], [2.761, 7.327, 6.618], [2.666, 6.077, 0.289], [13.006, 5.296, 11.259], [5.828, 4.906, 1.98], [0.779, 3.176, 9.481], [7.682, 8.793, 11.387], [0.258, 13.831, 5.164], [11.614, 3.854, 3.547], [4.963, 0.606, 10.663], [5.78, 6.538, 13.498]], "S": [[8.8, 12.216, 11.027], [0.814, 11.063, 0.253], [7.616, 5.964, 2.877], [6.021, 4.601, 8.6], [4.07, 2.153, 6.755], [3.631, 6.757, 12.981], [11.797, 7.003, 7.266], [14.104, 8.13, 9.399], [14.331, 0.168, 0.788], [9.359, 9.271, 12.759], [0.516, 5.95, 11.815], [6.123, 4.507, 14.39], [4.121, 5.622, 6.069], [8.07, 12.228, 7.551], [8.445, 8.974, 9.285], [1.805, 9.741, 11.869], [3.052, 14.439, 9.82], [0.646, 1.639, 7.854], [6.541, 0.936, 9.15], [5.945, 10.102, 11.877], [2.449, 4.683, 9.268]], "Se": [[9.098, 0.969, 6.647], [1.145, 2.187, 11.596], [5.473, 13.57, 12.319], [0.701, 13.469, 12.163], [1.083, 1.38, 4.223], [0.905, 12.196, 3.399], [9.33, 5.698, 14.176], [12.214, 0.078, 3.955], [4.885, 2.721, 11.681], [1.959, 3.813, 0.196], [6.824, 6.589, 11.352], [0.935, 7.622, 0.63], [0.613, 11.558, 8.787], [13.367, 3.434, 2.029], [9.561, 2.712, 3.277], [12.031, 11.82, 1.31], [11.311, 6.913, 10.896], [3.178, 9.105, 5.043], [6.452, 8.316, 0.286], [14.388, 9.914, 5.955], [12.145, 3.297, 5.781], [3.867, 6.226, 2.327], [12.775, 10.475, 11.906], [13.225, 4.159, 9.178], [11.207, 6.186, 3.348], [0.663, 6.23, 6.348]], "Te": [[2.772, 13.171, 6.351], [5.815, 12.059, 8.403], [9.993, 9.171, 1.795], [9.182, 9.124, 5.274], [11.027, 0.852, 0.005], [3.274, 13.986, 1.586], [5.267, 13.617, 5.083], [5.442, 8.374, 4.175], [11.505, 11.069, 8.031], [8.424, 0.376, 13.881], [8.593, 5.155, 6.536], [13.438, 8.877, 3.81], [8.252, 12.364, 0.237], [4.82, 12.077, 2.908], [9.887, 1.057, 10.678], [0.528, 6.859, 3.104], [5.17, 1.179, 0.857], [13.156, 14.204, 10.948], [5.661, 2.617, 3.187], [12.514, 3.928, 13.379], [12.183, 8.342, 0.286], [8.62, 13.101, 2.844], [11.111, 0.906, 8.223], [6.858, 8.523, 6.562], [3.478, 8.325, 8.935], [9.001, 3.633, 10.879]]}}, "structure_relaxed_by_dft": {"cubic_cell_side_angstrom": 14.631, "positions_angstrom": {"Ge": [[14.042, 1.162, 2.759], [6.592, 12.096, 10.955], [1.245, 9.5, 9.659], [0.462, 4.052, 13.02], [10.57, 7.435, 13.073], [6.54, 3.065, 10.059], [2.641, 0.793, 7.862], [3.889, 4.204, 7.809], [13.089, 11.797, 9.911], [14.392, 12.574, 1.396], [9.202, 11.209, 9.172], [13.804, 7.971, 7.146], [10.41, 6.715, 5.447], [11.121, 13.773, 2.078], [0.246, 11.229, 12.649], [8.429, 7.15, 1.147], [9.882, 2.951, 5.717], [2.697, 7.345, 6.554], [2.691, 6.098, 0.292], [12.998, 5.314, 11.314], [5.884, 4.849, 1.896], [0.72, 3.199, 9.529], [7.707, 8.877, 11.455], [0.321, 13.741, 5.12], [11.763, 3.764, 3.622], [4.944, 0.624, 10.689], [5.801, 6.561, 13.515]], "S": [[8.836, 12.34, 11.072], [0.897, 11.078, 0.147], [7.688, 5.858, 2.827], [5.939, 4.657, 8.604], [4.036, 2.181, 6.838], [3.647, 6.779, 13.009], [11.764, 7.053, 7.258], [14.095, 8.175, 9.372], [14.469, 0.137, 0.779], [9.403, 9.331, 12.818], [0.467, 5.987, 11.867], [6.145, 4.486, 14.334], [4.05, 5.615, 6.054], [8.041, 12.291, 7.599], [8.486, 9.073, 9.363], [1.786, 9.787, 11.813], [3.012, 14.511, 9.869], [0.584, 1.671, 7.892], [6.56, 0.968, 9.208], [5.999, 10.204, 11.993], [2.365, 4.737, 9.326]], "Se": [[9.168, 0.941, 6.776], [1.095, 2.205, 11.648], [5.409, 13.608, 12.343], [0.564, 13.525, 12.195], [1.18, 1.265, 4.244], [1.013, 12.122, 3.331], [9.297, 5.713, 14.101], [12.36, 14.597, 3.974], [4.797, 2.755, 11.669], [1.957, 3.837, 0.193], [6.783, 6.701, 11.332], [1.051, 7.714, 0.7], [0.594, 11.623, 8.783], [13.551, 3.402, 2.12], [9.705, 2.616, 3.341], [12.179, 11.81, 1.223], [11.294, 6.909, 10.881], [3.226, 9.116, 4.991], [6.497, 8.299, 0.314], [14.396, 9.945, 5.907], [12.262, 3.21, 5.874], [3.948, 6.193, 2.295], [12.779, 10.461, 11.88], [13.225, 4.218, 9.213], [11.352, 6.089, 3.352], [0.583, 6.228, 6.329]], "Te": [[2.827, 13.207, 6.419], [5.818, 12.046, 8.478], [10.105, 9.097, 1.769], [9.217, 9.061, 5.085], [11.097, 0.782, 0.049], [3.378, 13.911, 1.702], [5.32, 13.838, 5.247], [5.466, 8.237, 4.21], [11.489, 11.17, 7.997], [8.341, 0.858, 14.491], [8.661, 5.114, 6.537], [13.46, 8.846, 3.78], [8.065, 12.79, 0.287], [5.046, 12.197, 3.105], [9.871, 1.295, 10.911], [0.6, 6.871, 3.161], [5.011, 1.206, 0.684], [13.084, 14.202, 10.867], [5.694, 2.54, 3.047], [12.529, 3.949, 13.453], [12.263, 8.195, 0.243], [8.785, 13.005, 2.925], [11.099, 0.979, 8.475], [6.946, 8.581, 6.543], [3.427, 8.366, 8.87], [8.891, 3.837, 10.848]]}}, "run_times": ["melt and quench on a learned NEP in LAMMPS, and an anneal on PET-MAD-S 1.6, 6 runs (100 atoms): 989 to 1,178 s each on 4 vCPUs (AMD EPYC).", "r²SCAN+rVV10 relaxation in VASP, 6 runs (100 atoms): 787 to 1,334 s each on 16 vCPUs (AMD EPYC, Intel Xeon).", "r²SCAN response to a field in VASP, 4 runs (100 atoms): 2,172 to 6,740 s each on 16 vCPUs (AMD EPYC).", "r²SCAN+rVV10 force constants in VASP, 4 runs (100 atoms): 584 to 649 s each on 16 vCPUs (AMD EPYC, Intel Xeon).", "r²SCAN+rVV10 elastic constants in VASP, 6 runs (100 atoms): 798 to 1,994 s each on 16 vCPUs (AMD EPYC, Intel Xeon).", "HSE06 levels in VASP, 4 runs (100 atoms): 144 to 190 s each on 16 vCPUs (AMD EPYC, Intel Xeon).", "r²SCAN optical spectrum in VASP, 4 runs (100 atoms): 410 to 1,403 s each on 16 vCPUs (AMD EPYC, Intel Xeon)."]}